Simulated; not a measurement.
{"formula": "Rb3NaRu2O8", "space_group": "P-3m1", "property": "relaxed structure and formation energy", "method": {"name": "r²SCAN", "program": "dft", "known_error": "On oxides and halides in our tests, it missed measured formation enthalpies by 0.07 eV per atom and volumes by 1% on average. Its competing phases and elements may have used any of our builds. Put on one zero, their energies agreed within 0.13 meV per atom in nine of ten, but about one magnetic run in fifty ended in another state."}, "notes": ["A learned potential took the relaxation's first steps, and DFT finished it. No distortion of lower symmetry was looked for, except any that an order of spins or orbitals brings, so the crystal may be unstable against one.", "The hull is built from a list of measured and predicted phases of these elements, in the same method. Most of those were relaxed by a learned potential and then loosely by DFT, which in a few left the potential's cell as it was.", "In our tests the cohesive energies of 22 transition metals missed by 0.4 eV per atom on average, and a compound carries its elements' errors in proportion.", "A label such as Rb1 counts that element's sites, in the structure's order.", "The formation energy is relative to bcc Rb, bcc Na, hcp Ru and O₂ molecules.", "Our list of phases has no other structure of this formula, so none was compared.", "Its gap is called direct or indirect in the zone of the magnetic cell, which is twice as large as the crystal's primitive cell and folds its bands.", "The calculation leaves out spin–orbit coupling, which is strong on Ru, and can change or remove the moments, and with them the order and any gap.", "r²SCAN can choose the wrong magnetic order, or give one to a crystal that really has none."], "caution": "Some of these results are doubtful; see the notes after them.", "values": {"formation_energy_eV_per_atom": -1.473, "energy_above_hull_meV_per_atom": 1, "cohesive_energy_eV_per_atom": 4.23, "band_gap_eV": 1.26, "gap_is_direct": false, "least_direct_gap_eV": 1.31, "density_g_per_cm3": 4.03, "volume_Å3_per_atom": 17.93, "magnetic_order": "antiferromagnetic", "kind_of_order_is_decided_in_this_method": true, "net_moment_μB_per_formula_unit": 0.0, "dimensions_of_bonding": 3, "is_polar": false, "nearest_neighbours_Å": {"Ru–O": 1.74, "Na–O": 2.41, "Rb–O": 2.72}, "neighbours": {"Rb1": "12 O (6 at 3.05 and 6 at 3.49 Å)", "Rb2": "10 O (1 at 2.72, 6 at 3.05 and 3 at 3.20 Å)", "Na": "6 O at 2.41 Å [NaO₆ octahedron, angles 84 to 96°]", "Ru": "4 O (1 at 1.74 and 3 at 1.78 Å) [RuO₄ tetrahedron, angles 106 to 113°]", "O1": "1 Ru at 1.74 Å and 4 Rb (1 at 2.72 and 3 at 3.49 Å)", "O2": "1 Ru at 1.78 Å, 1 Na at 2.41 Å and 4 Rb (3 at 3.05 and 1 at 3.20 Å)"}, "shortest_distances_of_other_pairs_Å": {"Rb–Ru": 3.44, "Rb–Na": 3.7}, "lowest_mixture_of_other_formulas": [{"formula": "Rb2RuO4", "space_group": "Pnma", "share_of_atoms": 0.75, "formation_energy_eV_per_atom": -1.476, "structure_is_from": "the Materials Project"}, {"formula": "Na2RuO4", "space_group": "P2_1/c", "share_of_atoms": 0.25, "formation_energy_eV_per_atom": -1.469, "structure_is_from": "the Materials Project"}], "energy_above_that_mixture_meV_per_atom": 1}, "structure": {"cell": {"a": 6.053, "c": 7.913}, "sites": [["Rb", "1a", 0, 0, 0], ["Rb", "2d", "1/3", "2/3", 0.3469], ["Na", "1b", 0, 0, 0.5], ["Ru", "2d", "1/3", "2/3", 0.7821], ["O", "2d", "1/3", "2/3", 1.0025], ["O", "6i", 0.1771, 0.8229, 0.6935]], "relaxed_in": "r²SCAN", "before_relaxation": {"source": "a calculated one from the Materials Project", "space_group": "P-3m1", "cell": {"a": 6.208, "c": 8.065}, "sites": [["Rb", "1a", 0, 0, 0], ["Rb", "2d", "1/3", "2/3", 0.3409], ["Na", "1b", 0, 0, 0.5], ["Ru", "2d", "1/3", "2/3", 0.7788], ["O", "2d", "1/3", "2/3", 0.9985], ["O", "6i", 0.178, 0.822, 0.6925]]}}, "notes_on_the_results": {"notes": ["Through its 6 O, Na shares corners with 6 Ru. Through its 4 O, Ru shares corners with 3 Na. That count leaves out Rb.", "The relaxed crystal is itself among the listed phases, one from the Materials Project, and the Materials Project or the COD lists a sample in its space group.", "Without a U, the gap in r²SCAN of a compound with moments on an open d shell can be several times too narrow."]}, "run_times": {"relaxation_and_ground_state": ["r²SCAN single point, 11 runs: from 7 s (14 atoms, 36 k-points, spin-polarised) to 46 s (28 atoms, 72 k-points, spin-polarised) on 4 vCPUs, summing to 2.9 min.", "r²SCAN single point, 2 runs (28 atoms, 32 k-points, spin-polarised, light settings): 7 to 11 s each on 16 vCPUs (AMD EPYC).", "r²SCAN relaxation (14 atoms, 36 k-points, spin-polarised, 6 steps): 13 s on 4 vCPUs (Intel Xeon 6975P-C).", "r²SCAN single point with band energies (28 atoms, 72 k-points, bands at 73 k-points, spin-polarised): 4 s on one H100 GPU.", "r²SCAN single point with band energies (28 atoms, 72 k-points, bands at 27 k-points, spin-polarised): 16 s on 16 vCPUs (AMD EPYC).", "Together these used 22 vCPU-minutes and 4 s of an H100."]}}